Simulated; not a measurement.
{"material": "amorphous SiO₂/largely crystalline HfO₂ with an oxide layer of 75% P and 25% Ti", "family": "dipole layers between amorphous silica and largely crystalline hafnia", "design": {"dopant": "P", "codopant": "Ti", "share": 25}, "added_cations_1e14_per_cm2": {"P": 5.44, "Ti": 1.81}, "method": "Learned potentials made this structure. NEP89 quenched the two films, and PET-MAD relaxed them, and then, with every mass set to 25 u, melted the middle of the stack at 5000 K, held it at 3200 K for 4.5 ps, cooled it to 1400 K in 9 ps and then to 100 K, and relaxed it. r²SCAN at 500 eV (PAW, Γ point, dipole correction) then relaxed it for up to 12 steps, towards 0.12 eV/Å. Atoms tagged 0 stayed where the potentials put them, and those tagged 2 moved as one body. The undoped stacks' and crystalline oxides' values were calculated beforehand in the DFT code, with the same PAW files. A threshold shift is the vacuum step of a blank, which is the same stack with a layer of HfO₂, less this stack's. Each film's order is measured by the strongest Bragg peak of its outermost 12 cations, which is 1 in a perfect crystal. With only that many atoms, even a glass has a sizeable peak by chance. They are mostly atoms that are held during the melt, so either film can be less ordered nearer the layer. A cell counts only if a chain of bonds to oxygen joins the silica to the hafnia. By our own rule, a bond is within 1.25 times the sum of two covalent radii, or 3.1 Å for Ag, Cd, Hg, Tl, Pb, Bi and Po. This test wasn't applied to the blank's cells, or to those of the check against measurements. In trials with P alone, no chain of bonds joined the silica to the hafnia in 3 of 16 cells. The shift of such a cell is that of two separate faces with the oxide between them, and not of a bonded gate stack.", "check_against_measurements": "This method missed its check: for six elements, differences between mean shifts were 0.32 V off, where 0.25 was allowed and predicting no change gives 0.44. That supports a large change's direction, and not its size. The other quantities are unchecked. No measured shift was compared for P. Measured with Ti alone, in other stacks: about +0.25 V for 1 nm of its oxide (Maeng et al., Applied Physics Letters 96, 082905, 2010).", "limits": "There is no silicon channel, gate metal or fixed charge, and the layer was put at the interface by hand. The potentials have no explicit long-range electrostatics. PET-MAD's energies favour large dipoles more than r²SCAN's do, so it probably exaggerates differences between layers. The slab's free faces can set its gap. The melt's height is fixed by an assumed volume for each oxide, which the added thickness mostly repeats.", "zero_of_the_shifts": "The blank only adds HfO₂ to HfO₂, which should shift nothing, yet its vacuum step lies 0.26 ± 0.05 V from that of the stack with no layer, for an unknown cause. So the zero of these shifts is unsure by about that much, and those from the blank were mostly more negative than the measured ones.", "threshold_shift_of_all_cells_V": {"mean": -0.419, "standard_error": 0.09, "cells": 112, "mean_from_the_stack_with_no_layer": -0.178}, "r2SCAN": {"vacuum_step_hafnia_less_silica_eV": 1.345, "slab_gap_eV": 1.376, "highest_filled_state_shares": {"O": 0.96, "Si": 0.0, "Hf": 0.04, "Ti": 0.0, "P": 0.0}, "lowest_empty_state_shares": {"O": 0.22, "Si": 0.02, "Hf": 0.0, "Ti": 0.76, "P": 0.0}, "threshold_shift_V": -2.894, "largest_force_left_eV_per_angstrom": 0.107, "dopants": {"P": {"effective_coordination_number": 3.95, "oxygen_bond_angstrom": 1.535, "share_of_its_oxygens_on_Si": 0.25, "share_of_its_oxygens_on_Hf": 0.58}, "Ti": {"effective_coordination_number": 4.06, "oxygen_bond_angstrom": 1.844, "share_of_its_oxygens_on_Si": 0.44, "share_of_its_oxygens_on_Hf": 0.11}}, "strongest_Bragg_peak_of_the_outermost": {"Hf": 1.0, "Si": 0.69}, "fewest_bonds_to_cut_to_part_the_films": 6, "Si_O_Si_bridges": 43, "oxygens_on_one_Si": 10, "O_O_bonds": 0}, "structure_from_the_learned_potentials": {"cell_angstrom": [10.5, 10.5, 30.0], "elements": "O O Si O O O O O O O Si O O O Si Si O O Si Si O O Si Si O O Si O Si Si O Si Si Si Si Si O Si Si O Si O Si O O O O O Si O O O O O O Si O O O O O O O Si O O Si O O O O O Hf O O Hf O O O O O Hf Hf Hf O Hf O O O O Hf O O O Hf O O Hf Hf O O O O O O O Hf O O O Hf Hf Hf O O O O O O O O Hf O O O Hf Hf Hf O Hf O Hf O O Hf O O O O Hf Hf Hf O O O O O O Ti O O O O O O O P O P O P O P Ti O O O O P P O", "tags": "010111010010110100001001011111000111000000000101000011110111110111111000211212212211112222212211112211211212211121122121221121121222211211221221111111111111111111111111111", "positions_angstrom": [[8.918, 8.432, 8.339], [1.911, 7.658, 10.968], [9.775, 1.052, 7.105], [7.695, 9.942, 10.101], [9.786, 8.431, 10.861], [5.745, 0.795, 11.219], [4.837, 8.443, 7.937], [8.92, 6.398, 12.618], [6.283, 1.078, 8.553], [0.777, 1.049, 6.518], [7.457, 6.864, 12.11], [5.702, 6.305, 5.508], [1.113, 9.939, 9.948], [4.816, 6.827, 9.942], [7.134, 6.383, 6.381], [0.813, 8.838, 11.077], [3.78, 4.45, 5.254], [2.109, 9.531, 5.393], [1.842, 8.138, 6.234], [5.511, 2.351, 7.907], [6.976, 8.053, 13.1], [2.535, 3.349, 7.207], [4.111, 5.93, 5.904], [7.912, 3.695, 10.296], [6.579, 3.515, 7.684], [1.039, 9.48, 12.572], [0.723, 0.979, 9.717], [3.727, 5.323, 11.616], [5.487, 8.166, 13.702], [8.482, 8.542, 9.891], [4.159, 5.885, 7.528], [8.142, 3.76, 7.406], [2.794, 3.078, 8.776], [1.868, 1.848, 12.276], [2.22, 4.634, 11.411], [9.807, 5.058, 12.451], [8.94, 2.442, 6.806], [2.239, 0.499, 6.091], [9.228, 8.556, 6.748], [8.087, 7.658, 5.979], [5.133, 6.892, 8.371], [8.111, 5.044, 6.381], [3.501, 2.99, 5.943], [4.367, 2.756, 8.976], [4.866, 2.257, 6.433], [0.648, 1.624, 11.217], [2.849, 6.98, 5.585], [6.399, 4.35, 10.358], [3.508, 9.333, 8.266], [3.264, 0.193, 7.372], [6.653, 6.576, 7.923], [2.259, 8.384, 7.803], [7.55, 7.368, 10.561], [0.795, 5.36, 11.813], [3.332, 1.194, 11.99], [4.87, 1.648, 12.262], [0.204, 7.961, 6.291], [2.251, 4.192, 9.84], [7.814, 2.087, 10.421], [6.236, 5.788, 12.362], [5.076, 3.244, 12.208], [1.341, 1.217, 13.667], [8.663, 4.085, 8.917], [6.882, 0.824, 10.055], [3.68, 9.429, 9.891], [8.909, 4.123, 11.49], [5.32, 4.709, 11.561], [1.964, 1.742, 9.083], [2.168, 3.402, 12.459], [9.102, 10.183, 6.496], [2.8, 1.732, 5.16], [9.939, 0.973, 8.725], [10.318, 8.039, 24.413], [6.815, 7.76, 19.502], [8.198, 2.95, 19.894], [6.818, 2.791, 24.415], [1.289, 5.077, 21.116], [1.571, 4.085, 24.787], [3.318, 1.316, 23.026], [2.901, 6.401, 15.787], [10.316, 9.291, 22.829], [3.318, 2.79, 24.413], [9.002, 0.509, 16.04], [0.052, 9.024, 20.722], [3.144, 10.232, 18.842], [8.577, 6.564, 19.568], [8.568, 1.646, 24.84], [3.318, 6.567, 23.028], [6.819, 6.566, 23.027], [8.566, 9.334, 24.787], [8.568, 5.454, 23.315], [8.698, 0.084, 21.252], [10.319, 6.569, 23.024], [1.567, 1.644, 24.838], [1.712, 1.196, 19.149], [9.558, 4.843, 18.806], [3.881, 7.701, 19.446], [10.074, 4.052, 20.643], [3.318, 8.04, 24.415], [5.068, 1.644, 24.839], [1.714, 0.016, 21.083], [5.058, 6.299, 17.142], [10.318, 1.317, 23.027], [5.137, 10.065, 21.107], [7.315, 0.002, 19.105], [5.069, 6.894, 24.839], [7.826, 3.698, 18.055], [6.817, 9.29, 22.831], [10.317, 4.041, 22.833], [9.496, 9.12, 16.783], [5.414, 6.376, 19.225], [2.806, 10.071, 16.81], [6.819, 8.039, 24.414], [8.796, 8.092, 20.923], [1.429, 8.693, 17.367], [5.064, 4.085, 24.788], [8.565, 4.086, 24.789], [3.357, 2.424, 18.89], [6.818, 1.317, 23.028], [10.49, 10.359, 19.21], [8.57, 6.894, 24.84], [5.068, 0.204, 23.314], [1.73, 7.859, 20.812], [0.265, 2.328, 19.961], [3.318, 4.04, 22.83], [7.039, 9.38, 20.681], [8.889, 1.103, 19.507], [1.567, 0.204, 23.312], [4.785, 5.962, 21.097], [5.068, 5.454, 23.315], [5.067, 9.334, 24.788], [8.567, 0.205, 23.314], [6.818, 4.039, 22.832], [5.071, 6.999, 14.752], [3.36, 9.282, 20.616], [1.566, 9.335, 24.786], [10.108, 7.743, 18.778], [8.689, 5.443, 21.185], [3.318, 9.289, 22.83], [10.318, 2.79, 24.415], [2.768, 6.1, 20.335], [1.567, 5.455, 23.315], [1.567, 6.894, 24.84], [1.47, 0.994, 17.202], [1.856, 5.824, 18.5], [4.388, 8.313, 12.534], [7.102, 5.421, 18.685], [4.523, 0.696, 16.072], [1.717, 5.37, 16.851], [9.889, 4.384, 13.932], [8.527, 4.182, 16.119], [0.549, 4.048, 16.083], [10.06, 10.176, 14.443], [3.193, 4.002, 16.97], [5.525, 9.534, 14.534], [5.351, 1.362, 13.808], [0.044, 8.083, 17.298], [2.044, 9.683, 14.847], [9.759, 3.702, 15.346], [7.048, 0.657, 15.518], [4.091, 3.553, 18.149], [5.58, 3.282, 17.833], [4.258, 7.047, 16.114], [3.717, 7.928, 10.919], [4.07, 4.733, 19.172], [9.641, 2.202, 15.069], [0.133, 6.767, 16.526], [4.099, 8.491, 16.508], [5.6, 0.469, 15.056], [0.976, 10.219, 13.94], [8.763, 1.786, 17.541]]}, "structure_after_r2SCAN": {"cell_angstrom": [10.5, 10.5, 30.0], "elements": "O O Si O O O O O O O Si O O O Si Si O O Si Si O O Si Si O O Si O Si Si O Si Si Si Si Si O Si Si O Si O Si O O O O O Si O O O O O O Si O O O O O O O Si O O Si O O O O O Hf O O Hf O O O O O Hf Hf Hf O Hf O O O O Hf O O O Hf O O Hf Hf O O O O O O O Hf O O O Hf Hf Hf O O O O O O O O Hf O O O Hf Hf Hf O Hf O Hf O O Hf O O O O Hf Hf Hf O O O O O O Ti O O O O O O O P O P O P O P Ti O O O O P P O", "tags": "010111010010110100001001011111000111000000000101000011110111110111111000211212212211112222212211112211211212211121122121221121121222211211221221111111111111111111111111111", "positions_angstrom": [[8.918, 8.432, 8.339], [1.879, 7.646, 10.933], [9.775, 1.052, 7.105], [7.68, 9.946, 10.077], [9.769, 8.444, 10.848], [5.742, 0.791, 11.229], [4.837, 8.443, 7.937], [8.906, 6.406, 12.603], [6.283, 1.078, 8.553], [0.777, 1.049, 6.518], [7.436, 6.869, 12.124], [5.702, 6.305, 5.508], [1.107, 9.933, 9.918], [4.802, 6.806, 9.93], [7.134, 6.383, 6.381], [0.799, 8.84, 11.062], [3.78, 4.45, 5.254], [2.109, 9.531, 5.393], [1.842, 8.138, 6.234], [5.511, 2.351, 7.907], [6.94, 8.042, 13.122], [2.535, 3.349, 7.207], [4.111, 5.93, 5.904], [7.901, 3.7, 10.3], [6.579, 3.515, 7.684], [1.023, 9.503, 12.53], [0.731, 0.978, 9.716], [3.715, 5.309, 11.595], [5.44, 8.16, 13.706], [8.464, 8.544, 9.895], [4.159, 5.885, 7.528], [8.142, 3.76, 7.406], [2.794, 3.078, 8.776], [1.866, 1.838, 12.291], [2.201, 4.625, 11.414], [9.784, 5.055, 12.463], [8.94, 2.442, 6.806], [2.239, 0.499, 6.091], [9.228, 8.556, 6.748], [8.087, 7.658, 5.979], [5.133, 6.892, 8.371], [8.111, 5.044, 6.381], [3.501, 2.99, 5.943], [4.367, 2.756, 8.976], [4.866, 2.257, 6.433], [0.656, 1.623, 11.208], [2.849, 6.98, 5.585], [6.39, 4.355, 10.337], [3.508, 9.333, 8.266], [3.264, 0.193, 7.372], [6.653, 6.576, 7.923], [2.259, 8.384, 7.803], [7.525, 7.382, 10.568], [0.771, 5.339, 11.805], [3.329, 1.192, 11.983], [4.865, 1.645, 12.282], [0.204, 7.961, 6.291], [2.238, 4.186, 9.832], [7.808, 2.09, 10.409], [6.229, 5.774, 12.352], [5.073, 3.237, 12.179], [1.328, 1.205, 13.668], [8.663, 4.085, 8.917], [6.87, 0.828, 10.067], [3.672, 9.421, 9.883], [8.892, 4.126, 11.487], [5.311, 4.704, 11.552], [1.965, 1.736, 9.059], [2.161, 3.395, 12.457], [9.102, 10.183, 6.496], [2.8, 1.732, 5.16], [9.939, 0.973, 8.725], [10.098, 8.063, 24.371], [6.614, 7.752, 19.486], [7.978, 2.958, 19.841], [6.598, 2.815, 24.373], [1.074, 5.095, 21.058], [1.351, 4.109, 24.745], [3.098, 1.34, 22.983], [2.772, 6.432, 15.704], [10.097, 9.315, 22.787], [3.098, 2.814, 24.371], [8.974, 0.512, 16.054], [-0.14, 9.029, 20.7], [2.968, 10.257, 18.806], [8.387, 6.574, 19.516], [8.348, 1.67, 24.797], [3.098, 6.591, 22.985], [6.599, 6.59, 22.985], [8.347, 9.358, 24.745], [8.349, 5.478, 23.272], [8.479, 0.105, 21.21], [10.099, 6.593, 22.981], [1.347, 1.668, 24.795], [1.474, 1.183, 19.097], [9.366, 4.845, 18.765], [3.685, 7.698, 19.418], [9.882, 4.065, 20.626], [3.098, 8.064, 24.372], [4.848, 1.668, 24.797], [1.511, 0.038, 21.017], [4.893, 6.29, 17.114], [10.098, 1.341, 22.984], [4.928, 10.074, 21.051], [7.124, -0.008, 19.047], [4.849, 6.918, 24.797], [7.664, 3.721, 18.029], [6.597, 9.314, 22.788], [10.097, 4.065, 22.791], [9.439, 9.103, 16.702], [5.224, 6.374, 19.207], [2.686, 10.061, 16.813], [6.6, 8.063, 24.372], [8.609, 8.112, 20.851], [1.342, 8.639, 17.363], [4.844, 4.109, 24.746], [8.345, 4.11, 24.747], [3.113, 2.423, 18.766], [6.598, 1.341, 22.985], [10.271, 10.356, 19.161], [8.351, 6.918, 24.797], [4.848, 0.228, 23.272], [1.527, 7.863, 20.778], [0.06, 2.346, 19.9], [3.098, 4.064, 22.787], [6.83, 9.389, 20.638], [8.675, 1.108, 19.486], [1.347, 0.228, 23.27], [4.59, 5.973, 21.069], [4.848, 5.478, 23.273], [4.848, 9.358, 24.745], [8.347, 0.229, 23.272], [6.598, 4.063, 22.789], [4.997, 6.993, 14.732], [3.162, 9.287, 20.585], [1.346, 9.359, 24.743], [9.949, 7.709, 18.699], [8.487, 5.462, 21.129], [3.098, 9.313, 22.788], [10.098, 2.814, 24.373], [2.591, 6.095, 20.325], [1.347, 5.479, 23.273], [1.347, 6.918, 24.797], [1.234, 0.902, 17.121], [1.706, 5.817, 18.45], [4.373, 8.28, 12.495], [6.916, 5.438, 18.617], [4.434, 0.684, 16.05], [1.599, 5.38, 16.803], [9.849, 4.384, 13.929], [8.392, 4.175, 16.052], [0.419, 4.001, 16.116], [9.98, 10.189, 14.359], [3.066, 4.046, 16.893], [5.415, 9.553, 14.473], [5.342, 1.39, 13.822], [-0.05, 8.046, 17.25], [1.952, 9.63, 14.827], [9.652, 3.688, 15.344], [6.985, 0.594, 15.533], [3.91, 3.557, 18.096], [5.391, 3.258, 17.784], [4.126, 7.048, 16.073], [3.687, 7.906, 10.906], [3.898, 4.702, 19.158], [9.536, 2.196, 15.019], [0.036, 6.756, 16.439], [3.994, 8.501, 16.45], [5.539, 0.462, 15.066], [0.912, 10.21, 13.924], [8.629, 1.79, 17.504]]}, "notes_on_the_results": {"note": "This is one small cell. Its step scatters from cell to cell by 0.6 to 1.2 V, depending on the layer, so only the mean of many is a prediction. A state's shares are as the DFT code divides it among the atoms, and another division would give other shares. In 32 of the 112 cells in the mean, cutting 3 bonds or fewer would part the two films. The other 80 have a mean shift of −0.44 ± 0.11 V."}, "run_times": ["melt and quench of 2 cells with the learned potential PET-MAD, 64 runs (171 atoms): 2,286 to 6,537 s each on 4 vCPUs (AMD EPYC, Intel Xeon).", "r²SCAN relaxation, 127 runs (171 atoms): 95 to 1,172 s each on 16 vCPUs (AMD EPYC, Intel Xeon).", "HSE06 single point, 3 runs (171 atoms): 509 to 821 s each on 16 vCPUs (AMD EPYC, Intel Xeon)."]}